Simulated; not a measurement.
{"formula": "Zr6Ga3C2N", "space_group": "C2/m", "property": "plasma frequency and Fermi velocity", "method": {"name": "r²SCAN", "program": "The DFT code and BoltzTraP2 26.3.1", "known_error": "In our tests on 28 metals, its plasma frequencies missed the measured ones by 13% in the median and were mostly too high, most of all in the magnets Fe and FeSn, at 1.7 and 2.6 times the measured."}, "notes": ["BoltzTraP2 interpolated the bands from 14225 irreducible k-points. The sums over the Fermi surface are at 300 K, without spin–orbit coupling. The plasma frequency is Drude's, unscreened. All electrons are taken to have one mean free path λ, which isn't calculated. Correlations that make electrons heavier are left out."], "values": {"plasma_frequency_eV": 3.36, "rms_fermi_velocity_1e5_m_per_s": 5.66, "resistivity_times_mean_free_path_1e-16_ohm_m2": 25.6, "lowest_plasma_frequency_eV": 1.62, "highest_plasma_frequency_eV": 3.97, "resistivity_times_mean_free_path_along_best_axis_1e-16_ohm_m2": 18.6, "resistivity_times_mean_free_path_along_worst_axis_1e-16_ohm_m2": 97.6}, "structure": {"cell": {"a": 5.743, "b": 9.955, "c": 7.219, "beta": 105.46}, "sites": [["Zr", "4i", 0.2283, 0, 0.6814], ["Zr", "8j", 0.2271, 0.3337, 0.6813], ["Ga", "2a", 0, 0, 0], ["Ga", "4g", 0, 0.3321, 0], ["C", "4h", 0, 0.1667, 0.5], ["N", "2d", 0, 0.5, 0.5]], "relaxed_in": "r²SCAN", "starting_structure": "a calculated one from the Alexandria database"}, "ground_state": {"method": "r²SCAN", "program": "dft", "energy_above_hull_meV_per_atom": 71, "magnetic_order": "none"}, "notes_on_the_results": {"notes": ["The plasma frequency is 3.97 eV along b, 3.93 along a and 1.62 normal to the ab plane, with a root mean square of 3.36. On their own k-mesh, these sums have 0.22 states per eV and atom at the Fermi level.", "The resistivity times λ is 18.6 × 10⁻¹⁶ Ω m² along b, 18.8 along a and 97.6 normal to the ab plane, with a harmonic mean of 25.6."]}, "run_times": {"this_property": ["r²SCAN single point with band energies, 22 runs (12 atoms, 245 k-points): from 12 s (bands at 114 k-points) to 48 s (bands at 1,778 k-points) on 16 vCPUs (AMD EPYC), summing to 12 min.", "BoltzTraP2, band interpolation and Boltzmann transport, 4 runs (12 atoms): from 3 s (5 bands, 114 irreducible k-points) to 22 s (6 bands, 2,352 irreducible k-points) on 4 vCPUs (Intel Xeon), summing to 34 s.", "BoltzTraP2, band interpolation and Boltzmann transport, 2 runs (12 atoms, 6 bands): 5.4 min (6,749 irreducible k-points) and 13 min (14,225 irreducible k-points) on 32 vCPUs (AMD EPYC).", "Together these used 13 vCPU-hours."]}}